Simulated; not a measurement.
{"formula": "Gd2TiO5", "space_group": "Pnma", "property": "altermagnetism and spin splitting", "method": {"name": "r²SCAN", "program": "dft", "known_error": "Its classing of a given order agreed with a second analysis for all 137 antiferromagnets in our tests, so it is as sure as the calculated order and structure."}, "notes": ["These values belong to the calculated collinear order, which may well not be the real one, and another order would have others.", "The remaining notes are on the crystal's structure and ground state.", "In a wide-gap oxide of Ti, V, Nb, Ta, Mo or W, the gap in r²SCAN is typically 0 to 15% below the measured edge of absorption, by our tests.", "r²SCAN can choose the wrong magnetic order, or give one to a crystal that really has none."], "caution": "The crystal's structure or ground state is in some doubt; see the notes after the results.", "structure": {"cell": {"a": 10.485, "b": 3.744, "c": 11.337}, "sites": [["Gd", "4c", 0.1118, 0.25, 0.2222], ["Gd", "4c", 0.1368, 0.25, 0.5562], ["Ti", "4c", 0.1769, 0.25, 0.8792], ["O", "4c", 0.0121, 0.25, 0.8448], ["O", "4c", 0.224, 0.25, 0.0405], ["O", "4c", 0.26, 0.25, 0.73], ["O", "4c", 0.2653, 0.25, 0.3819], ["O", "4c", 0.4932, 0.25, 0.1046]], "relaxed_in": "r²SCAN", "starting_structure": "a calculated one from the Materials Project"}, "values": {"is_altermagnet": false, "largest_spin_moment_within_a_sphere_μB": 6.87, "best_other_order_less_best_altermagnet_meV_per_magnetic_atom": -0.7}, "ground_state": {"method": "r²SCAN", "program": "dft", "energy_above_hull_meV_per_atom": 0, "magnetic_order": "antiferromagnetic", "kind_of_order_is_decided_in_this_method": false}, "notes_on_the_results": {"notes": ["In the calculated order, spins are opposed in all of the Gd2–Gd2 pairs at 3.66 Å and in all of the Gd1–Gd2 pairs at 3.74 Å. An element's sites are numbered as they come in the structure. The real crystal's pattern can be another.", "It isn't an altermagnet, since an inversion takes one spin's atoms to the other's, which makes the two spins' bands the same at every k-point. Of the orders that were searched, the best altermagnet lies 0.7 meV per Gd higher. That compares the best order of each sort on the structure and k-points of the search's rougher runs, and so leaves out what each gains by relaxing.", "The remaining notes are on the crystal's structure and ground state.", "Learned potentials relaxed some other structures of this formula and put them higher, and DFT didn't calculate them, so one may still be lower.", "The magnetic order is undecided, since the lowest states are too close to rank with confidence.", "The gap depends on the order: in r²SCAN and on the same k-points, another state, with a net moment of 3.5 μB per formula unit, has a gap that is 0.05 eV narrower."]}}